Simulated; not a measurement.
{"formula": "Ag3TaF8", "space_group": "C2/c", "property": "electric field gradients and quadrupole couplings", "method": {"name": "r²SCAN", "program": "dft", "known_error": "In our tests on 74 crystals, 83 quadrupole couplings of various elements lay typically 10% from the measured ones, and within 25% four times in five, though small ones can be far off."}, "notes": ["The gradients are for atoms at rest. Vzz is the tensor's principal value of largest size. A coupling is the size of eQVzz/h, for the isotope's tabulated quadrupole moment Q (Stone, IAEA, INDC(NDS)-0833, 2021). A site's number counts its element's sites in the structure's order.", "Spin–orbit coupling is left out, which can move the gradients at and beside Ta. In our tests it moved some heavy elements' by next to nothing, and Bi's in Bi₂Se₃ by over half.", "The remaining notes are on the crystal's structure and ground state.", "r²SCAN puts Cu's and Ag's filled d levels too high, so such a compound's gap is typically 1 to 2 eV too narrow, and can close."], "caution": "Some of these results are doubtful; see the notes after them.", "values": {"sites": {"Ag1": {"Vzz_1e21_V_per_m2": -7.85, "asymmetry": 0.73}, "Ag2": {"Vzz_1e21_V_per_m2": -3.31, "asymmetry": 0.83}, "Ta": {"Vzz_1e21_V_per_m2": 20.6, "asymmetry": 0.6, "Vzz_axis": "along b", "isotope": "181Ta", "quadrupole_coupling_size_MHz": 1580, "highest_NQR_line_MHz": 326}, "F1": {"Vzz_1e21_V_per_m2": 8.4, "asymmetry": 0.15}, "F2": {"Vzz_1e21_V_per_m2": 10.9, "asymmetry": 0.28}, "F3": {"Vzz_1e21_V_per_m2": 9.74, "asymmetry": 0.09}, "F4": {"Vzz_1e21_V_per_m2": 8.52, "asymmetry": 0.19}}}, "structure": {"cell": {"a": 11.876, "b": 5.303, "c": 11.787, "beta": 117.79}, "sites": [["Ag", "4c", 0.25, 0.25, 0], ["Ag", "8f", 0.1394, 0.2176, 0.5912], ["Ta", "4e", 0, 0.3478, 0.25], ["F", "8f", 0.0501, 0.4404, 0.9104], ["F", "8f", 0.0659, 0.1473, 0.1534], ["F", "8f", 0.1501, 0.1544, 0.384], ["F", "8f", 0.1532, 0.4434, 0.7778]], "relaxed_in": "r²SCAN", "starting_structure": "a guess, made by putting other elements into another crystal's structure, and relaxing or resizing it with learned potentials"}, "ground_state": {"method": "r²SCAN", "program": "dft", "energy_above_hull_meV_per_atom": 0, "magnetic_order": "none"}, "notes_on_the_results": {"notes": ["By Löwdin's projections, Ta's d orbitals hold 2.50 electrons, and dxy + dx²−y² − (dxz + dyz)/2 − dz² is +0.07, with z along the axis of Vzz. These counts move charge from anions to cations, so they compare only between sites with like neighbours, and to about 0.03 electron. A positive imbalance makes Vzz more positive, but uneven p orbitals, which aren't counted, often outweigh it.", "Where the asymmetry is near 1, Vzz's sign and axis say little."]}, "run_times": {"this_property": ["r²SCAN single point with electric field gradients (24 atoms, 128 k-points): 11 s on 16 vCPUs (AMD EPYC).", "r²SCAN single point (24 atoms, 128 k-points): 14 s on 16 vCPUs (AMD EPYC).", "Together these used 6.7 vCPU-minutes."]}}